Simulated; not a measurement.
{"formula": "YMg4Pd2", "space_group": "P4_2/mnm", "property": "electric field gradients and quadrupole couplings", "method": {"name": "r²SCAN", "program": "our DFT code", "known_error": "In our tests on 74 crystals, 83 quadrupole couplings of various elements lay typically 10% from the measured ones, and within 25% four times in five, though small ones can be far off."}, "notes": ["The gradients are for atoms at rest. Vzz is the tensor's principal value of largest size. A coupling is the size of eQVzz/h, for the isotope's tabulated quadrupole moment Q (Stone, IAEA, INDC(NDS)-0833, 2021).", "The gradient at Pd is what is left of large parts that cancel. In our repeats of gradients over 0.3 × 10²¹ V/m² that passed our other checks, our DFT code's and VASP's sizes differed by over a quarter at 3 of 36 sites of Pd and 12 of 55 of Pt."], "caution": "Some of these results are doubtful; see the notes after them.", "values": {"sites": {"Y": {"Vzz_1e21_V_per_m2": -4.17, "asymmetry": 0.33}, "Mg": {"Vzz_1e21_V_per_m2": 1.3, "asymmetry": 0.31, "Vzz_axis": "at right angles to c", "isotope": "25Mg", "quadrupole_coupling_size_MHz": 6.23, "highest_NQR_line_MHz": 1.84}, "Pd": {"Vzz_1e21_V_per_m2": 5.35, "asymmetry": 0.46, "isotope": "105Pd", "quadrupole_coupling_size_MHz": 85.3, "highest_NQR_line_MHz": 24.6}}}, "structure": {"cell": {"a": 7.992, "c": 4.473}, "sites": [["Y", "2a", 0, 0, 0], ["Mg", "8i", 0.1654, 0.5852, 0], ["Pd", "4f", 0.2641, 0.2641, 0]], "relaxed_in": "r²SCAN", "starting_structure": "a guess, made by putting other elements into a known structure and scaling its cell"}, "ground_state": {"method": "r²SCAN", "program": "our DFT code", "energy_above_hull_meV_per_atom": 46, "magnetic_order": "none"}, "notes_on_the_results": {"notes": ["At Y and Pd, a coarser mesh of k-points may change the gradient by up to a quarter, or by 0.04 × 10²¹ V/m² where it is small."]}, "run_times": {"this_property": ["Our DFT code, r²SCAN single point with electric field gradients (14 atoms, 648 k-points): 13 s on 16 vCPUs (Intel Xeon).", "Our DFT code, r²SCAN single point with electric field gradients (14 atoms, 300 k-points): 26 s on 4 vCPUs (Intel Xeon).", "Together these used 5.2 vCPU-minutes."]}}